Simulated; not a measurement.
{"formula": "Ta3C", "space_group": "R-3m", "property": "orbital make-up of the electronic states", "method": {"name": "r²SCAN, with Löwdin's projections of the states", "program": "our DFT code", "known_error": "In our tests on 61 crystals, our DFT code and VASP agreed within 0.05 eV on a centre and 1 point on a share nine times in ten, but another choice of orbitals often changes a share by 10 to 60% of itself, and typically moves a centre by 0.1 eV, or by 0.3 for an early metal's d and 0.7 for a metal's p."}, "notes": ["Our DFT code projects the states on free atoms' orbitals, made orthogonal by Löwdin's method, and our own script averages over energy, so counts and shares are approximate.", "A shell's centre is the mean energy of the middle 80% of its filled states, over all its element's atoms, and its marks are the means around their 10% and 90% points. Its count includes its share of the bonds, so a formally empty shell has one too.", "Energies are from the Fermi level, and states are counted down to −17 eV. A shell may have gaps between its marks, so its centre is a mean and needn't be a level. Weight in a distant band can pull a mark far out, and the centre too.", "Densities of states are of both spins, and are converged to about 5%, except beside narrow peaks and in dips. Those at the Fermi level are averaged over about 0.1 eV, so beside a steep edge they take in its tail.", "The rest of the states lies in shells that aren't named, such as most elements' outer s, or in no orbital, as between the atoms. Most metals' empty p shells aren't projected on, so their neighbours' counts and shares take in part of that weight.", "These states are calculated without spin–orbit coupling, which would split Ta 5d."], "structure": {"cell": {"a": 3.071, "c": 22.128}, "sites": [["Ta", "3a", 0, 0, 0], ["Ta", "6c", 0, 0, 0.2241], ["C", "3b", 0, 0, 0.5]], "relaxed_in": "r²SCAN", "starting_structure": "a calculated one from the Alexandria database"}, "values": {"filled_shells": {"Ta 5d": {"electrons_per_atom": 3.9, "centre_eV": -2.58, "lower_mark_eV": -6.5, "upper_mark_eV": -0.6}, "C 2p": {"electrons_per_atom": 3.3, "centre_eV": -4.87, "lower_mark_eV": -6.7, "upper_mark_eV": -2.5}}, "states_at_the_fermi_level_per_eV_per_atom": 0.44, "mean_states_per_eV_per_atom_in_ranges_from_the_fermi_level": {"−1.5 to 0 eV": 0.76, "−0.3 to 0 eV": 0.47, "0 to 0.3 eV": 0.46, "0 to 1.5 eV": 0.48}, "shares_at_the_fermi_level_percent": {"Ta 5d": 80, "C 2p": 4, "the rest": 16}, "states_at_the_fermi_level_per_eV_per_atom_of_its_element": {"Ta 5d": 0.47, "C 2p": 0.072}}, "ground_state": {"method": "r²SCAN", "program": "our DFT code", "energy_above_hull_meV_per_atom": 98, "magnetic_order": "none"}, "notes_on_the_results": {"notes": ["Within 1.5 eV of the Fermi level the density of states, per eV and atom and averaged over about 0.1 eV, is highest (1.02) at −1.30 eV. It stays above half of that from −1.73 to −0.23 eV, which reaches beyond those 1.5 eV. Within 1.5 eV of the Fermi level it is lowest (0.39) at +0.55 eV."]}, "run_times": {"this_property": ["Our DFT code, r²SCAN single point with density of states (4 atoms, 13×13×13 k-mesh, 25×25×25 k-mesh for the density of states): 13 s on 16 vCPUs (AMD EPYC)."]}}